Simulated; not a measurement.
{"formula": "RbKAgAs", "space_group": "Ama2", "property": "orbital make-up of the electronic states", "method": {"name": "r²SCAN+rVV10, with Löwdin's projections of the states", "program": "our DFT code", "known_error": "In our tests on 61 crystals, our DFT code and VASP agreed within 0.05 eV on a centre and 1 point on a share nine times in ten, but another choice of orbitals often changes a share by 10 to 60% of itself, and typically moves a centre by 0.1 eV, or by 0.3 for an early metal's d and 0.7 for a metal's p."}, "notes": ["Our DFT code projects the states on free atoms' orbitals, made orthogonal by Löwdin's method, and our own script averages over energy, so counts and shares are approximate.", "A shell's centre is the mean energy of the middle 80% of its filled states, over all its element's atoms, and its marks are the means around their 10% and 90% points. Its count includes its share of the bonds, so a formally empty shell has one too.", "The shares of the highest filled and the lowest empty state are means over any states that are degenerate with them. Those within 0.3 eV can differ, since a flatter band nearby can outweigh that state.", "These states are calculated without spin–orbit coupling, which would split Rb 4p.", "The remaining notes are on the crystal's structure and ground state.", "The gap in r²SCAN+rVV10 is typically 20 to 30% too narrow, by our tests."], "caution": "Some of these results are doubtful; see the notes after them.", "values": {"filled_shells": {"Rb 4p": {"electrons_per_atom": 6.0, "centre_eV": -11.79, "lower_mark_eV": -12.0, "upper_mark_eV": -11.6}, "K 3p": {"electrons_per_atom": 6.0, "centre_eV": -14.71, "lower_mark_eV": -14.8, "upper_mark_eV": -14.6}, "Ag 4d": {"electrons_per_atom": 9.8, "centre_eV": -3.95, "lower_mark_eV": -4.5, "upper_mark_eV": -3.2}, "As 4s": {"electrons_per_atom": 1.8, "centre_eV": -9.47, "lower_mark_eV": -9.9, "upper_mark_eV": -6.8}, "As 4p": {"electrons_per_atom": 4.6, "centre_eV": -0.97, "lower_mark_eV": -3.5, "upper_mark_eV": -0.1}}, "shares_within_0.3_eV_of_the_valence_band_top_percent": {"As 4p": 81, "Ag 4d": 7, "the rest": 12}, "shares_within_0.3_eV_of_the_conduction_band_bottom_percent": {"As 4p": 9, "As 4s": 5, "Ag 4d": 2, "the rest": 84}, "shares_of_the_highest_filled_state_percent": {"As 4p": 84, "Ag 4d": 8, "the rest": 8}, "shares_of_the_lowest_empty_state_percent": {"As 4p": 2, "the rest": 98}}, "structure": {"cell": {"a": 6.051, "b": 7.967, "c": 10.158}, "sites": [["Rb", "4b", 0.25, 0.142, 0], ["K", "4b", 0.25, 0.1434, 0.3415], ["Ag", "4a", 0, 0, 0.6728], ["As", "4b", 0.25, 0.2553, 0.6689]], "relaxed_in": "r²SCAN+rVV10", "starting_structure": "a calculated one from the Open Quantum Materials Database"}, "ground_state": {"method": "r²SCAN+rVV10", "program": "our DFT code", "energy_above_hull_meV_per_atom": 6, "magnetic_order": "none"}, "notes_on_the_results": {"notes": ["Energies are from the valence-band top, and states are counted down to −12 eV, or −17 for Rb 4p, K 3p, As 4s and As 4p. A shell may have gaps between its marks, so its centre is a mean and needn't be a level. Weight in a distant band can pull a mark far out, and the centre too.", "The highest energy at which Rb 4p holds most of the states is −11.58 eV, and the next band begins 1.55 eV above that. The highest energy at which K 3p holds most of the states is −14.63 eV, and the next band begins 2.55 eV above that.", "The rest of the states lies in shells that aren't named, such as most elements' outer s, or in no orbital, as between the atoms. At the conduction-band bottom it is so large that the named shells are a poor description. Most metals' empty p shells aren't projected on, so their neighbours' counts and shares take in part of that weight."]}, "run_times": {"this_property": ["Our DFT code, r²SCAN+rVV10 single point with density of states (8 atoms, 4×4×4 k-mesh, 9×9×9 k-mesh for the density of states): 37 s on 16 vCPUs (Intel Xeon)."]}}